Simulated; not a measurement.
{"formula": "Fr2Rh3Se4", "space_group": "Fmmm", "property": "band gap", "method": {"name": "HSE06, without phonons or spin–orbit coupling", "program": "dft", "known_error": "In our one test on a magnet of a 4d or 5d metal HSE06's gap was about 2 eV wider than the measured one, and in 44 magnetic insulators of 3d metals it missed by 0.7 eV on average."}, "notes": ["Whether the gap is direct is judged in the zone of the magnetic cell, which is twice as large as the crystal's primitive cell and folds its bands.", "Spin–orbit coupling, which is left out, may change this gap.", "An atomic sphere holds only a third to three quarters of a 4d or 5d ion's spin.", "The remaining notes are on the crystal's structure and ground state.", "Nearly all the compounds of Fr from which the hull is built are copies of like elements' compounds, so a missing competing phase is likelier than usual.", "The magnetic orders were compared without spin–orbit coupling, which is strong on Rh, and can change which is lowest.", "r²SCAN+rVV10 can choose the wrong magnetic order, or give one to a crystal that really has none."], "caution": "Some of these results are doubtful; see the notes after them.", "values": {"band_gap_eV": 1.55, "gap_type": "indirect", "least_direct_gap_eV": 1.59, "band_gap_with_spin_orbit_eV": null, "sizes_of_the_largest_moments_within_atomic_spheres_μB": {"Rh": 0.76, "Se": 0.1}}, "structure": {"cell": {"a": 6.267, "b": 10.763, "c": 15.084}, "sites": [["Fr", "8i", 0, 0, 0.3412], ["Rh", "4a", 0, 0, 0], ["Rh", "8e", 0.25, 0.25, 0], ["Se", "16m", 0, 0.1672, 0.1099]], "relaxed_in": "r²SCAN+rVV10", "starting_structure": "a guess, made by putting other elements into another crystal's structure, with its cell estimated from like compounds, by learned potentials and a fit to DFT's volumes"}, "ground_state": {"method": "r²SCAN+rVV10", "program": "dft", "energy_above_hull_meV_per_atom": 0, "band_gap_eV": 0.57, "band_gap_with_spin_orbit_eV": 0.56, "magnetic_order": "antiferromagnetic", "kind_of_order_is_decided_in_this_method": false}, "notes_on_the_results": {"notes": ["HSE06 can hold up moments and open a false gap in a compound of a 4d or 5d metal that is really a metal, as many ruthenates and molybdates are.", "HSE06 with spin–orbit coupling isn't set up here for magnets. The change that the coupling makes in r²SCAN+rVV10 would leave a gap of 1.54 eV, but what it does to this partly filled shell there needn't hold in HSE06.", "The remaining notes are on the crystal's structure and ground state.", "The magnetic order is undecided, since the lowest states are too close to rank with confidence."]}, "run_times": {"this_property": ["HSE06 single point with band energies (18 atoms, 12 k-points, bands at 3 k-points, spin-polarised): 41 s on 32 vCPUs (Intel Xeon)."]}}